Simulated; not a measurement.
{"formula": "Sc5As2", "space_group": "C2/c", "property": "magnetic ordering temperature, exchange couplings and magnons", "method": {"name": "r²SCAN linear response, with a classical Monte Carlo", "program": "The DFT code and UppASD 6.0.2"}, "notes": ["The spins are turned slightly, with all the electrons free to relax, and the energy is mapped on E = −Σ J e·e over pairs of unit vectors, so a positive J favours parallel spins.", "The response is on a k-mesh of 384 points, with 152 empty bands and a smearing of 0.1 eV.", "The model leaves out anisotropy, which can hold a collinear order against a small gain.", "The Curie–Weiss temperature is much rougher than an ordering temperature, and can have the wrong sign where couplings compete.", "A coupling's neighbours are the number of such pairs that an atom of its first site has, on average.", "An element's sites are numbered as they come in the structure."], "caution": "Some of these results are doubtful; see the notes after them.", "values": {"curie_temperature_K": null, "mean_field_temperature_K": 121, "curie_weiss_temperature_K": 120, "model_keeps_the_order": false, "magnon_bandwidth_meV": null, "mean_spins_with_what_they_induce_μB": {"Sc1": 0.35, "Sc3": 0.55}, "chief_couplings": [{"pair": "Sc3–Sc3", "distance_Å": 3.19, "neighbours": 1, "J_meV": 15.1}, {"pair": "Sc3–Sc3", "distance_Å": 3.19, "neighbours": 2, "J_meV": 6.1}, {"pair": "Sc3–Sc3", "distance_Å": 3.69, "neighbours": 2, "J_meV": -0.07}, {"pair": "Sc3–Sc3", "distance_Å": 4.8, "neighbours": 1, "J_meV": -1.8}, {"pair": "Sc1–Sc3", "distance_Å": 3.27, "neighbours": 2, "J_meV": 7.1}, {"pair": "Sc1–Sc3", "distance_Å": 4.91, "neighbours": 2, "J_meV": -1.5}, {"pair": "Sc1–Sc3", "distance_Å": 5.0, "neighbours": 2, "J_meV": 1.8}, {"pair": "Sc1–Sc3", "distance_Å": 5.15, "neighbours": 2, "J_meV": 1.6}, {"pair": "Sc1–Sc1", "distance_Å": 3.83, "neighbours": 2, "J_meV": 1.6}]}, "structure": {"cell": {"a": 14.564, "b": 5.88, "c": 7.055, "beta": 97.15}, "sites": [["Sc", "4e", 0, 0.1271, 0.25], ["Sc", "8f", 0.0927, 0.3928, 0.9266], ["Sc", "8f", 0.2259, 0.0926, 0.3162], ["As", "8f", 0.1051, 0.1781, 0.5872]], "relaxed_in": "r²SCAN", "starting_structure": "a calculated one from the Alexandria database"}, "ground_state": {"method": "r²SCAN", "program": "dft", "energy_above_hull_meV_per_atom": 38, "magnetic_order": "ferromagnetic", "kind_of_order_is_decided_in_this_method": false}, "notes_on_the_results": {"notes": ["No d or f shell in it has a moment of over 0.25 μB, so the model takes the atoms with the largest moments for its spins. Such moments needn't act as rigid spins, so its temperatures may be far off.", "In this calculation it is a metal.", "All of one atom's couplings add up to: Sc1 +24.7, Sc3 +33.6 meV. The model fades them out between 7 and 14 Å, and each sum is of the faded ones, though the chief couplings are given whole.", "Cooled in UppASD, the model ends in a spiral with a period of about 31 Å, 0.09 meV per spin below this order. That gain is 0.6% of the cooled state's energy. In that state the Sc3–Sc3 pairs at 3.19 Å that are parallel in this order have a mean cosine of +0.94, and the Sc1–Sc3 pairs at 7.72 Å that are parallel in this order have a mean cosine of +0.16.", "In a classical Monte Carlo (UppASD) the cooled state orders at 63 K, against 121 K in mean field. Since that state isn't the collinear order that was calculated, only the mean-field figure, which is nearly the same for both, is given as a value. Moments this small change their size as they turn, which the model leaves out, so the temperatures may be wrong by a factor of two or more.", "The remaining notes are on the crystal's structure and ground state.", "The magnetic order is undecided, since a rougher run with opposed spins, which are slight within the atomic spheres, ended near or below parallel spins and wasn't followed up. DFT often gives a metal weak moments that the real one lacks, so this one's may not be real."]}, "run_times": {"this_property": ["r²SCAN single point (14 atoms, 50 k-points, spin-polarised, light settings): 23 s on 4 vCPUs (AMD EPYC).", "r²SCAN single point with exchange couplings (14 atoms, 384 k-points, spin-polarised): 3.2 h on 16 vCPUs (AMD EPYC).", "UppASD, classical Heisenberg Monte Carlo temperature scan with the model's ground state (6 spins and 688 couplings per cell, supercells of some thousands of spins): 2.2 min on 16 vCPUs (AMD EPYC).", "Together these used 51 vCPU-hours."]}}